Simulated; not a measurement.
{"formula": "Ti2N2S", "space_group": "P-3m1", "property": "relaxed structure and formation energy", "method": {"name": "r²SCAN", "program": "dft", "known_error": "On compounds other than oxides and halides in our tests, it missed measured formation enthalpies by 0.06 eV per atom and volumes by 1.6% on average. Its competing phases and elements may have used any of our builds. Put on one zero, their energies agreed within 0.13 meV per atom in nine of ten, but about one magnetic run in fifty ended in another state."}, "notes": ["A learned potential took the relaxation's first steps, and DFT finished it. No distortion of lower symmetry was looked for, except any that an order of spins or orbitals brings, so the crystal may be unstable against one.", "The hull is built from a list of measured and predicted phases of these elements, in the same method. Most of those were relaxed by a learned potential and then loosely by DFT, which in a few left the potential's cell as it was.", "In our tests the cohesive energies of 22 transition metals missed by 0.4 eV per atom on average, and a compound carries its elements' errors in proportion.", "The formation energy is relative to ω-Ti (lower in r²SCAN than its usual form), N₂ molecules and orthorhombic S₈.", "The relaxed crystal is itself among the listed phases, one from the Materials Project."], "caution": "Some of these results are doubtful; see the notes after them.", "values": {"formation_energy_eV_per_atom": -1.589, "energy_above_hull_meV_per_atom": 54, "cohesive_energy_eV_per_atom": 5.97, "band_gap_eV": 0.0, "states_at_fermi_level_per_eV_per_atom": 0.03, "unenhanced_sommerfeld_coefficient_mJ_per_K2_per_mol_of_atoms": 0.07, "density_g_per_cm3": 4.28, "volume_Å3_per_atom": 12.1, "magnetic_order": "none", "dimensions_of_bonding": 3, "is_polar": false, "nearest_neighbours_Å": {"Ti–N": 1.99, "Ti–S": 2.69}, "neighbours": {"Ti": "4 N (3 at 1.99 and 1 at 2.04 Å) and 3 S at 2.69 Å", "N": "4 Ti (3 at 1.99 and 1 at 2.04 Å)", "S": "6 Ti at 2.69 Å"}, "shortest_distances_of_other_pairs_Å": {"Ti–Ti": 3.11}, "lowest_mixture_of_other_formulas": [{"formula": "Ti8N9", "space_group": "P-1", "share_of_atoms": 0.637, "formation_energy_eV_per_atom": -1.872, "structure_is_from": "our own calculations"}, {"formula": "TiS2", "space_group": "P-3m1", "share_of_atoms": 0.3, "formation_energy_eV_per_atom": -1.498, "structure_is_from": "the Materials Project"}, {"formula": "N2", "space_group": "Pa-3", "share_of_atoms": 0.062, "formation_energy_eV_per_atom": -0.016, "structure_is_from": "the Materials Project"}], "energy_above_that_mixture_meV_per_atom": 54}, "structure": {"cell": {"a": 3.38, "c": 6.117}, "sites": [["Ti", "2d", "1/3", "2/3", 0.3016], ["N", "2d", "1/3", "2/3", 0.6344], ["S", "1a", 0, 0, 0]], "relaxed_in": "r²SCAN", "before_relaxation": {"source": "a calculated one from the Alexandria database", "space_group": "P-3m1", "cell": {"a": 3.396, "c": 6.148}, "sites": [["Ti", "2d", "1/3", "2/3", 0.3012], ["N", "2d", "1/3", "2/3", 0.6359], ["S", "1a", 0, 0, 0]]}}, "notes_on_the_results": {"notes": ["The states at the Fermi level are averaged over about 0.1 eV. Its bands overlap so little that this average may be what gives it most of them, so they and the Sommerfeld coefficient are only rough.", "Through its 4 N and 3 S, Ti shares edges with 12 Ti, and corners with 3 Ti.", "Another structure of this formula, one built by analogy with a form of Zr₂N₂S, in space group P6_3/mmc, lies 20 meV per atom below the crystal. That structure has a formation energy of −1.609 eV per atom and 12.0 Å³ per atom, and is listed with 10 atoms in its primitive cell. On its own mesh of k-points, that structure's gap is zero in r²SCAN.", "No lower state came from starting with parallel spins.", "It has no gap, as the valence and conduction bands overlap, by at least 0.18 eV.", "Its bands, in r²SCAN, touch or overlap only slightly, and that functional can close a real gap."]}, "run_times": {"relaxation_and_ground_state": ["The learned potential PET-MAD, first guess at the structure, which DFT may not use (5 atoms): 12 s on 4 vCPUs (AMD EPYC).", "r²SCAN single point, 5 runs (5 atoms): from 5 s (648 k-points, spin-polarised, light settings) to 10 s (1,800 k-points) on 4 vCPUs (AMD EPYC), summing to 34 s.", "r²SCAN relaxation (5 atoms, 726 k-points, 6 steps): 15 s on 4 vCPUs (AMD EPYC).", "r²SCAN single point with band energies, 2 runs (5 atoms, 972 k-points): 8 s (bands at 8 k-points) and 15 s (bands at 401 k-points) on 4 vCPUs (AMD EPYC).", "r²SCAN single point with band energies (5 atoms, 972 k-points, bands at 1,438 k-points): 9 s on 16 vCPUs (AMD EPYC).", "Together these used 8.0 vCPU-minutes."]}}